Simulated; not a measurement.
{"title": "SiHCl* → Si* + HCl(g), bridging the two atoms of one dimer (Si and Si) on Si(001)-2×1", "sort": "elimination from an adsorbed fragment", "process": "epitaxy on Si from the vapour, or its doping, pretreatment or contamination", "equation": "SiHCl* → Si* + HCl(g)", "surface": "Si(001)-2×1: rows of dimers, eight to a cell. It is clean but for the reacting site. The site is the two atoms of one dimer (Si and Si), which the group bridges. In the equation, * marks a group on the surface.", "series": [{"series": "elimination from an adsorbed fragment, as the reaction changes (crystal: Si; face: (001)-2×1; cover of the other sites: none; bridging the two atoms of one dimer (Si and Si))", "what_changes": "the reaction", "here": "SiHCl* → Si* + HCl(g)"}, {"series": "elimination from an adsorbed fragment, as the crystal changes (reaction: SiHCl* → Si* + HCl(g); face: (001)-2×1; cover of the other sites: none; site: the two atoms of one dimer, bridged)", "what_changes": "the crystal", "here": "Si, bridging the two atoms of one dimer (Si and Si)"}, {"series": "elimination from an adsorbed fragment, as the cover of the other sites changes (reaction: SiHCl* → Si* + HCl(g); crystal: Si; face: (001)-2×1; bridging the two atoms of one dimer (Si and Si))", "what_changes": "the cover of the other sites", "here": "none"}, {"series": "elimination from an adsorbed fragment, as the site changes (reaction: SiHCl* → Si* + HCl(g); crystal: Si; face: (001)-2×1; cover of the other sites: none)", "what_changes": "the site", "here": "bridging the two atoms of one dimer (Si and Si)"}, {"series": "elimination from an adsorbed fragment, as the top layers change (reaction: SiHCl* → Si* + HCl(g); crystal: Si; face: (001)-2×1; cover of the other sites: none; site: the two atoms of one dimer, bridged)", "what_changes": "the top layers", "here": "the crystal's own, bridging the two atoms of one dimer (Si and Si)"}], "method": {"slab": "The slab has 7 atomic layers, and was built at the bulk's r²SCAN+rVV10 lattice constants. Its lowest two layers are held, as is the underside's ending of H. The top's reconstruction and cover were chosen, and weren't tested against others. For this record DFT relaxed all but the 64 held atoms of the slab's 147 (Si₁₁₃H₃₃Cl), in a periodic cell of 15.37 by 15.37 Å at 90° (2.36 nm²) that is 25 Å high.", "dft": "Plane-wave PAW DFT in our DFT code, with a cutoff of 510 eV (around which the plane waves fade out), the single k-point (0.25, 0.25), Gaussian smearing of 0.02 eV and a dipole correction. Each gas is one molecule in a box, at the same cutoff. Structures were converged on r²SCAN+rVV10's own forces, to 0.03 eV/Å unless a doubt says otherwise, by our optimiser, in which a learned potential only chooses the next point. Each energy is then a single point with a search for lower electronic states, magnetic ones included. The values in HSE06-D3(BJ), rev-vdW-DF2 and RPBE are such single points on r²SCAN+rVV10's structures, and not those methods' own minima or saddles. RPBE has no dispersion term, so can put a state that dispersion binds, as it does a large adsorbed molecule, far too high.", "search": "Paths were searched with the potential PET-MAD (PET-MAD-S 1.6, learned from r²SCAN without spin), with D3(BJ) added. From 1 choice of reacting atoms it relaxed 112 poses with the bonds half made, tried to climb from 20 of them to saddles, and drove the bonds from 10 other starts, and found 4 paths, repeats included. 2 of the lowest paths were then tried in DFT. The record gives one that runs downhill from the gas if there is one, and otherwise the lowest, preferring those without side reactions. Each saddle has a negative curvature in DFT, and was followed down on both sides. A lower path, or another reaction altogether, may exist.", "zero_point_terms": "They are harmonic, from the vibrations of 5 atoms at and around the reacting bonds, with all the others held. Each is for r²SCAN+rVV10's own states, and needn't suit a method whose value is between others. ", "warnings": "The optimiser's points go through the program's interface for dynamics, which can warn of a trajectory's energy whenever the search jumps to an unrelated structure. A real change of electronic state at a given structure shows against its single point, and is then listed as a doubt."}, "known_errors": ["This sort of step hasn't been checked against measurements. Where 17 of our saddles' energies from the gas were set against experiments, mostly for small molecules on silicon and metals, r²SCAN+rVV10 was off by 0.38 eV on average (70% of their mean size), and too low in 16. On the same structures the error was 0.30 eV (55%) in rev-vdW-DF2, 0.28 eV (51%) in RPBE.", "In 94 random steps of this kind, a second search with two to four times the tries found a path more than 0.1 eV lower, or one with no barrier, in 6, where barriers averaged 1.0 eV. Six slower ones hadn't ended, and neither search can find a mechanism that wasn't among its routes.", "On our structures, mostly of non-metals, VASP's single points repeated 133 of r²SCAN+rVV10's barriers to 0.008 eV on average (1% of their mean size), and 159 reaction energies to 0.012 eV (1%). A finer k-mesh moved such values by under 0.01 eV on average (under 1%), and by 0.17 eV at most.", "Energies are electronic ones, extrapolated to no smearing, with no zero-point, thermal or entropy terms and no spin–orbit coupling. They hold for this slab and coverage, and the slab's size wasn't varied for this case."], "doubts": ["Some of these results are doubtful; see the notes after them."], "reacting_bonds": {"site_and_mechanism": "the group's Cl leaves with one of its own H atoms", "bonds_to_form": ["Cl146–H147"], "bonds_to_break": ["Si145–Cl146", "Si145–H147"]}, "outcome": "Two saddles were found on the path. After that the atoms had to be dragged into the product's bonding, and fell out of it when they were let go, so the path's end is no minimum. The path's end lies 1.69 eV above saddle 1, so the whole step needs more than its barrier. The path's largest rise is from the surface before the step to the products apart.", "values": [{"quantity": "barrier, for a part of the step", "definition": "The energy of saddle 1 less that of the surface before the step. It's the path's largest rise from a minimum to a later saddle. In rev-vdW-DF2 and RPBE, another of the path's saddles or minima gives a larger value, which is the one given.", "eV": {"r²SCAN+rVV10": 0.76, "HSE06-D3(BJ)": 0.82, "rev-vdW-DF2": 0.68, "RPBE": 0.84}, "agreement": "The slab's 3 methods with dispersion span 0.14 eV, or 18% of r²SCAN+rVV10's value.", "zero_point_term_to_add_eV": {"r²SCAN+rVV10": -0.04}}, {"quantity": "largest rise", "definition": "Each method's own largest rise from one state to a later one, between the reactants and the products, among the states that it calculated. In r²SCAN+rVV10 it's from the surface before the step to the products apart.", "eV": {"r²SCAN+rVV10": 2.54, "HSE06-D3(BJ)": 2.48, "rev-vdW-DF2": 2.2, "RPBE": 1.98}, "agreement": "The slab's 3 methods with dispersion span 0.34 eV, or 13% of r²SCAN+rVV10's value.", "zero_point_term_to_add_eV": {"r²SCAN+rVV10": -0.08}}, {"quantity": "reaction energy", "definition": "The energy of the products apart less that of the surface before the step. It's negative where the step releases energy. The surface after was relaxed from this path's end, and may not be in its lowest form.", "eV": {"r²SCAN+rVV10": 2.54, "HSE06-D3(BJ)": 2.48, "rev-vdW-DF2": 2.2, "RPBE": 1.98}, "agreement": "The slab's 3 methods with dispersion agree on the sign, and span 0.34 eV, or 13% of r²SCAN+rVV10's value. RPBE, without dispersion, has the same sign as r²SCAN+rVV10.", "zero_point_term_to_add_eV": {"r²SCAN+rVV10": -0.08}}], "notes": ["Where two minima follow each other on the path, the saddle between them wasn't located. They can differ in conformation or in bonding.", "No rate is given, since the barrier or the vibrations that were calculated don't support one.", "HSE06-D3(BJ)'s values are less sure, since the program warned of the surface before the step, saddle 1, saddle 2 and the surface after the step (dispersion reference change)."], "states": {"about": "All of these are r²SCAN+rVV10's, unless a key names another method. An atom's number is its place in the cell, and a bonded neighbour is any atom within about 1.3 times the sum of the covalent radii, which at a saddle can be a mere contact. Energies count from the surface before the step, with any arriving gas far away. An imaginary wavenumber is from DFT's curvature along a direction that the optimiser's model gave, so its size is a lower limit. Stiff vibrations are the harmonic ones above 1300 cm⁻¹, of the atoms around the reacting bonds alone. Bader's charges are left out where their basins were doubtful, and on a slab with covalent bonds between like atoms, where their signs can mislead. Löwdin's are on another scale, and are too positive by the electrons that their orbitals miss, as their mean shows. Atoms' moments are Hirshfeld's. A slab's gap and edges are those of the whole thin slab at its k-points, surface states and underside included, so they aren't the material's own. Those points omit Γ, so they can overstate even the slab's gap, and serve only to compare states. Where a molecule has no bound empty level, its LUMO is a state of its box. The dipole is the whole cell's, and is positive where its positive end is on top.", "in_order": [{"state": "the surface before the step", "is": "a minimum", "energy_eV": 0.0, "lengths_Å": {"Cl146–H147": 2.91, "Si145–Cl146": 2.05, "Si145–H147": 1.48}, "stiff_vibrations_per_cm": [2202], "bonded_neighbours_Å": {"Si145": "H147 1.48, Cl146 2.05, Si11 2.32, Si12 2.32", "Cl146": "Si145 2.05", "H147": "Si145 1.48"}, "loewdin_charges_e": {"Si145": 0.56, "Cl146": -0.2, "H147": -0.04, "mean of all atoms": 0.04}, "gap_eV": {"r²SCAN+rVV10": 0.63, "HSE06-D3(BJ)": 1.01}, "band_edges_from_the_vacuum_eV": {"r²SCAN+rVV10": {"highest_filled": -5.33, "lowest_empty": -4.7}, "HSE06-D3(BJ)": {"highest_filled": -5.51, "lowest_empty": -4.5}}, "dipole_e_Å": -0.3}, {"state": "the path's start", "is": "a minimum", "energy_eV": 0.0, "lengths_Å": {"Cl146–H147": 2.91, "Si145–Cl146": 2.05, "Si145–H147": 1.48}}, {"state": "saddle 1", "is": "a saddle", "energy_eV": 0.76, "lengths_Å": {"Cl146–H147": 2.97, "Si145–Cl146": 2.48, "Si145–H147": 1.49}, "angles_deg": {"Si145–Cl146–H147": 30, "Si145–H147–Cl146": 56}, "imaginary_wavenumber_per_cm": 105, "stiff_vibrations_per_cm": [2142], "bonded_neighbours_Å": {"Si145": "H147 1.49, Si12 2.31, Si11 2.46, Cl146 2.48", "Cl146": "Si16 2.27, Si145 2.48", "H147": "Si145 1.49"}, "loewdin_charges_e": {"Si145": 0.37, "Cl146": -0.13, "H147": -0.03, "mean of all atoms": 0.04}, "gap_eV": {"r²SCAN+rVV10": 0.62, "HSE06-D3(BJ)": 0.96}, "dipole_e_Å": -0.14, "other_bonds_since_the_reactants": "Si16–Cl146 formed"}, {"state": "intermediate 1", "is": "a minimum", "energy_eV": 0.01, "lengths_Å": {"Cl146–H147": 3.95, "Si145–Cl146": 3.69, "Si145–H147": 1.5}, "other_bonds_since_the_reactants": "Si15–Si145 and Si16–Cl146 formed"}, {"state": "saddle 2", "is": "a saddle", "energy_eV": 0.75, "lengths_Å": {"Cl146–H147": 3.4, "Si145–Cl146": 3.88, "Si145–H147": 1.49}, "angles_deg": {"Si145–Cl146–H147": 22, "Si145–H147–Cl146": 97}, "imaginary_wavenumber_per_cm": 340, "stiff_vibrations_per_cm": [2148], "bonded_neighbours_Å": {"Si145": "H147 1.49, Si11 2.27, Si12 2.27", "Cl146": "Si16 2.10", "H147": "Si145 1.49"}, "loewdin_charges_e": {"Si145": 0.29, "Cl146": -0.26, "H147": 0.0, "mean of all atoms": 0.04}, "moments_muB": {"cell": 0.0, "Si145": -0.28, "Si15": 0.26}, "gap_eV": {"r²SCAN+rVV10": 0.22, "HSE06-D3(BJ)": 0.55}, "dipole_e_Å": -0.22, "other_bonds_since_the_reactants": "Si16–Cl146 formed"}, {"state": "intermediate 2", "is": "a minimum", "energy_eV": 0.0, "lengths_Å": {"Cl146–H147": 3.16, "Si145–Cl146": 4.39, "Si145–H147": 1.52}, "other_bonds_since_the_reactants": "Si16–Cl146 formed"}, {"state": "the path's end", "is": "no minimum, but the point to which the atoms were dragged", "energy_eV": 2.45, "lengths_Å": {"Cl146–H147": 1.28, "Si145–Cl146": 4.06, "Si145–H147": 3.06}}, {"state": "the surface after the step", "is": "a minimum", "bonded_neighbours_Å": {"Si145": "Si11 2.29, Si12 2.30"}, "loewdin_charges_e": {"Si145": 0.13, "mean of all atoms": 0.04}, "gap_eV": {"r²SCAN+rVV10": 0.45, "HSE06-D3(BJ)": 0.8}, "band_edges_from_the_vacuum_eV": {"r²SCAN+rVV10": {"highest_filled": -5.09, "lowest_empty": -4.64}, "HSE06-D3(BJ)": {"highest_filled": -5.23, "lowest_empty": -4.42}}, "dipole_e_Å": -0.24}, {"state": "the leaving gas", "is": "a molecule of HCl", "lengths_Å": {"Cl146–H147": 1.28}, "stiff_vibrations_per_cm": [2973], "bonded_neighbours_Å": {"Cl146": "H147 1.28", "H147": "Cl146 1.28"}, "loewdin_charges_e": {"Cl146": -0.19, "H147": 0.28, "mean of all atoms": 0.05}, "homo_lumo_gap_eV": {"r²SCAN+rVV10": 7.77, "HSE06-D3(BJ)": 8.29}}]}, "structures": {"about": "Positions in Å of the reacting groups and the atoms that hold them, with the vacuum along +z. The slab is periodic in its plane, so two bonded atoms may be printed a cell apart. The minima and saddles are r²SCAN+rVV10's.", "the path's start": "Si11 8.32 7.69 14.89; Si12 10.76 7.68 14.90; Si16 10.48 11.58 14.57; Si145 9.53 7.64 16.87; Cl146 9.60 9.28 18.10; H147 9.56 6.40 17.68", "saddle 1": "Si11 8.44 7.80 14.82; Si12 10.82 7.75 14.85; Si16 10.66 11.45 14.83; Si145 9.78 8.72 16.67; Cl146 11.20 10.74 16.91; H147 9.96 8.31 18.09", "saddle 2": "Si11 8.27 7.74 14.75; Si12 10.75 7.80 14.88; Si16 10.79 11.55 14.93; Si145 9.39 8.34 16.63; Cl146 11.75 11.42 16.79; H147 9.46 9.15 17.88", "the surface after the step": "Si11 8.28 7.70 14.96; Si12 10.90 7.69 15.02; Si16 10.50 11.50 14.60; Si145 9.55 8.76 16.54"}, "notes_on_the_results": {"doubts": ["A lower electronic state turned up at intermediate 2, and was relaxed there. The path itself was followed in a higher one.", "The single point of saddle 2 has a force of 0.41 eV/Å, where the run that made its structure had 0.03. That run had no spin, and the single point has moments."]}, "run_times": ["relaxations with the learned potential PET-MAD and D3(BJ) (147 atoms): 32 s on 8 vCPUs (AMD EPYC).", "r²SCAN+rVV10 relaxation in our DFT code, with the learned potential PET-MAD choosing the steps, 6 runs (145 to 147 atoms): 57 to 320 s each on 16 vCPUs (AMD EPYC, Intel Xeon).", "r²SCAN+rVV10 single point in our DFT code, with a search for lower electronic states, 19 runs (145 to 147 atoms): 179 to 1,575 s each on 16 vCPUs (AMD EPYC, Intel Xeon, Intel Xeon 6975P-C).", "search for the step's paths with the learned potential PET-MAD and D3(BJ) (147 atoms): 4,560 s on 16 vCPUs (AMD EPYC).", "r²SCAN+rVV10 search for saddles and their ends in our DFT code, with the learned potential PET-MAD choosing the steps, 4 runs (147 atoms): 2,928 to 31,052 s each on 16 vCPUs (AMD EPYC, Intel Xeon).", "r²SCAN+rVV10 relaxation of a molecule in our DFT code, with the learned potential PET-MAD choosing the steps (2 atoms): 43 s on 8 vCPUs (Intel Xeon).", "r²SCAN+rVV10 single point of a molecule in our DFT code, with a search for lower electronic states (2 atoms): 48 s on 8 vCPUs (Intel Xeon).", "rev-vdW-DF2 single point of a molecule in our DFT code, with a search for lower electronic states (2 atoms): 50 s on 8 vCPUs (Intel Xeon).", "RPBE single point of a molecule in our DFT code, with a search for lower electronic states (2 atoms): 28 s on 8 vCPUs (Intel Xeon).", "HSE06-D3(BJ) single point of a molecule in our DFT code, with a search for lower electronic states (2 atoms): 58 s on 8 vCPUs (Intel Xeon).", "rev-vdW-DF2 single point in our DFT code, with a search for lower electronic states (147 atoms): 166 s on 16 vCPUs (AMD EPYC 9755).", "RPBE single point in our DFT code, with a search for lower electronic states (147 atoms): 91 s on 16 vCPUs (Intel Xeon).", "HSE06-D3(BJ) single point in our DFT code, with a search for lower electronic states (147 atoms): 868 s on 16 vCPUs (Intel Xeon).", "rev-vdW-DF2 single points on 3 structures in our DFT code, with a search for lower electronic states, 2 runs (147 atoms): 264 to 372 s each on 16 vCPUs (AMD EPYC).", "RPBE single points on 3 structures in our DFT code, with a search for lower electronic states, 2 runs (147 atoms): 440 to 666 s each on 16 vCPUs (Intel Xeon, Intel Xeon 6975P-C).", "HSE06-D3(BJ) single points on 3 structures in our DFT code, with a search for lower electronic states (147 atoms): 3,851 s on 16 vCPUs (Intel Xeon).", "r²SCAN+rVV10 force constants by finite differences in our DFT code, 7 runs (145 to 147 atoms): 201 to 1,128 s each on 16 vCPUs (AMD EPYC, Intel Xeon, Intel Xeon 6975P-C, Intel Xeon Platinum 8259CL).", "r²SCAN+rVV10 force constants by finite differences in our DFT code (2 atoms): 91 s on 8 vCPUs (Intel Xeon).", "HSE06-D3(BJ) single points on 3 structures in our DFT code, with a search for lower electronic states (147 atoms): 86 s on one H100."]}